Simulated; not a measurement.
{"formula": "MnNi4Pd", "space_group": "F-43m", "property": "optical response and colour of a metal", "method": {"name": "r²SCAN", "program": "dft", "known_error": "In our tests on 21 metals, its reflectance near 633 nm missed the measured one by 4 percentage points in the median, but by 19 to 28 in copper, TiN and AuAl₂, and in an earlier test by 38 in VN."}, "notes": ["The spectrum is that of independent particles, without local fields or spin–orbit coupling. The free electrons' damping isn't calculated, but taken as 0.1 eV. The transitions between bands are smeared by 0.1 eV, and their lifetimes, which would smooth peaks and dips, are left out.", "A reflectance is a flat surface's at normal incidence, and the colour is that of its mirror reflection in daylight. They and ε are means over polarisations. The film is free-standing and has that mean ε, and the sunlight is AM1.5G. The sphere is far smaller than the wavelength, and a value for a range is a mean over photon energy.", "These are the figures of the magnetic order that is given, and can change much with that order. The plasma energy and colour can be far off if the moments are false.", "The lowest plasmon is taken as the first energy at which ε₁ rises through zero with an ε₂ under 2, or under 5 if that zero is sharp. The strongest peak of energy loss can lie far higher. Over 8 eV ε₁ often grazes zero, so the plasmon can be many eV wide, and another zero could have counted. Its energy hasn't been tested against measurement.", "The remaining notes are on the crystal's structure and ground state.", "r²SCAN can give a metal moments that are too large, or that the real one lacks, and can choose the wrong order."], "structure": {"cell": {"a": 6.611}, "sites": [["Mn", "4a", 0, 0, 0], ["Ni", "16e", 0.6246, 0.6246, 0.6246], ["Pd", "4c", 0.25, 0.25, 0.25]], "relaxed_in": "r²SCAN", "starting_structure": "a calculated one from the Alexandria database"}, "values": {"unscreened_plasma_energy_of_free_electrons_eV": 4.81, "lowest_plasmon_eV": 8.55, "interband_onset_eV": null, "reflectance_percent": {"450 nm": 58, "550 nm": 58, "633 nm": 59, "650 nm": 59}, "permittivity_at_633_nm": {"ε1": -4.1, "ε2": 23}, "interband_ε2": {"0.5 eV": 81, "0.75 eV": 39, "1 eV": 33, "1.25 eV": 31, "1.5 eV": 28, "2 eV": 23, "3 eV": 14, "5 eV": 5.9}, "plasmonic_quality_−ε1/ε2_at_633_nm": 0.17, "colour_CIELAB": {"L*": 81, "a*": 3, "b*": 0, "C*": 3}, "sunlight_absorbed_by_an_opaque_piece_percent": 35, "daylight_through_a_10_nm_film_percent": 22, "absorption_of_a_small_sphere_in_water_um2_per_um3": {"400 to 700 nm": 14, "700 to 1350 nm": 4.7}, "mean_interband_ε2_from_800_to_2500_nm": 38}, "ground_state": {"method": "r²SCAN", "program": "dft", "energy_above_hull_meV_per_atom": 105, "magnetic_order": "ferromagnetic"}, "notes_on_the_results": {"notes": ["With the transitions between bands, the lowest plasmon lies at 8.55 eV, where the mean ε₁ rises through zero and ε₂, with the free electrons' part, is 1.5.", "The mean ε₂ of the transitions between bands is already over 1 at 0.3 eV, the lowest energy that is looked at, so no onset is given. A clear window, in which it stays under 1 just above the plasmon, is looked for only where the plasmon lies under 5 eV.", "The absorption of a small sphere of it in water has no strong, clear peak between 0.5 and 5 eV, but rises to 87 μm² per μm³ by 5 eV. The sphere's plasmon needs ε₁ near −3.5 and a small ε₂."]}, "run_times": {"this_property": ["r²SCAN single point with independent-particle optics (6 atoms, 11×11×11 k-mesh, 111 bands, k·p interpolation between the k-points, spin-polarised): 2.5 min on 4 vCPUs (Intel Xeon)."]}}